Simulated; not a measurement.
{"material": "amorphous SiO₂/largely crystalline HfO₂ with an oxide layer of 50% Ge and 50% In", "family": "dipole layers between amorphous silica and largely crystalline hafnia", "design": {"dopant": "In", "codopant": "Ge", "share": 50}, "added_cations_1e14_per_cm2": {"Ge": 3.63, "In": 3.63}, "method": "Learned potentials made this structure. NEP89 quenched the two films, and PET-MAD relaxed them, and then, with every mass set to 25 u, melted the middle of the stack at 5000 K, held it at 3200 K for 4.5 ps, cooled it to 1400 K in 9 ps and then to 100 K, and relaxed it. r²SCAN at 500 eV (PAW, Γ point, dipole correction) then relaxed it for up to 12 steps, towards 0.12 eV/Å. Atoms tagged 0 stayed where the potentials put them, and those tagged 2 moved as one body. The undoped stacks' and crystalline oxides' values were calculated beforehand in the DFT code, with the same PAW files. A threshold shift is the vacuum step of a blank, which is the same stack with a layer of HfO₂, less this stack's.", "check_against_measurements": "This method missed its check: for six elements, differences between mean shifts were 0.32 V off, where 0.25 was allowed and predicting no change gives 0.44. That supports a large change's direction, and not its size. The other quantities are unchecked. No measured shift was compared for Ge. No measured shift was compared for In.", "limits": "There is no silicon channel, gate metal or fixed charge, and the layer was put at the interface by hand. The potentials have no explicit long-range electrostatics. PET-MAD's energies favour large dipoles more than r²SCAN's do, so it probably exaggerates differences between layers. The slab's free faces can set its gap. The melt's height is fixed by an assumed volume for each oxide, which the added thickness mostly repeats.", "note": "This is one small glass. Its step scatters from glass to glass by 0.6 to 1.2 V, depending on the layer, so only the mean of many is a prediction. A state's shares are as the DFT code divides it among the atoms, and another division would give other shares.", "zero_of_the_shifts": "The blank only adds HfO₂ to HfO₂, which should shift nothing, yet its vacuum step lies 0.26 ± 0.05 V from that of the stack with no layer, for an unknown cause. So the zero of these shifts is unsure by about that much, and those from the blank were mostly more negative than the measured ones. This layer's mean shift is negative from the blank and positive from the stack with no layer, so the calculation doesn't show which way it moves a threshold.", "threshold_shift_of_all_cells_V": {"mean": -0.031, "standard_error": 0.067, "cells": 126, "mean_from_the_stack_with_no_layer": 0.234}, "r2SCAN": {"vacuum_step_hafnia_less_silica_eV": -0.854, "slab_gap_eV": 2.406, "highest_filled_state_shares": {"Si": 0.0, "O": 0.95, "Hf": 0.01, "In": 0.01, "Ge": 0.03}, "lowest_empty_state_shares": {"Si": 0.03, "O": 0.49, "Hf": 0.02, "In": 0.45, "Ge": 0.01}, "threshold_shift_V": -1.238, "largest_force_left_eV_per_angstrom": 0.06, "dopants": {"Ge": {"effective_coordination_number": 3.93, "oxygen_bond_angstrom": 1.751, "share_of_its_oxygens_on_Si": 0.14, "share_of_its_oxygens_on_Hf": 0.57}, "In": {"effective_coordination_number": 4.66, "oxygen_bond_angstrom": 2.146, "share_of_its_oxygens_on_Si": 0.21, "share_of_its_oxygens_on_Hf": 0.74}}, "Si_O_Si_bridges": 44, "oxygens_on_one_Si": 8, "O_O_bonds": 0}, "structure_from_the_learned_potentials": {"cell_angstrom": [10.5, 10.5, 29.0], "elements": "Si O Si Si Si O O O O Si O O Si O O O O O Si O O Si O O Si Si O Si O Si O O O O Si O O Si O Si O O O Si Si O Si Si Si O Si O O O Si O O O O O O O O Si O O O O O Si O O O Hf Hf Hf Hf Hf Hf O Hf O Hf O O O O O Hf Hf O O O O Hf O O O Hf O O O O O Hf O O O O Hf Hf Hf Hf O O O O O O O O Hf O Hf O O O Hf O O O O Hf O O O O Hf O Hf O O Hf O O In In O O O O O O O Ge In O Ge O Ge Ge O O In O O", "tags": "1111011000111011111000110010011000100100011110010011110001100100001101111212212111112121222112222111121212112122121122111121122111221122222212221111111111111111111111", "positions_angstrom": [[9.12, 8.507, 11.647], [9.616, 10.04, 11.905], [6.286, 7.627, 11.536], [2.289, 7.303, 9.48], [8.864, 7.868, 6.341], [10.345, 2.084, 11.862], [1.354, 6.24, 10.285], [5.533, 2.681, 6.678], [7.373, 4.471, 6.038], [2.384, 2.802, 8.894], [2.862, 9.486, 13.02], [9.215, 3.754, 10.254], [5.418, 4.877, 11.831], [10.433, 10.126, 8.569], [4.27, 10.162, 10.618], [8.825, 1.102, 9.853], [9.059, 8.29, 10.053], [3.391, 1.829, 9.68], [7.896, 7.443, 9.33], [9.747, 3.645, 5.389], [7.304, 3.575, 8.482], [9.928, 2.061, 5.769], [6.47, 6.105, 12.035], [10.113, 7.325, 12.153], [4.35, 5.27, 8.798], [6.373, 3.944, 7.189], [2.498, 8.427, 10.614], [0.784, 9.171, 7.557], [3.167, 4.187, 8.679], [0.847, 6.278, 11.847], [10.477, 1.217, 18.154], [6.188, 0.344, 5.659], [8.029, 0.079, 7.505], [1.421, 7.861, 8.242], [0.105, 3.464, 11.008], [2.064, 2.247, 7.43], [4.922, 0.519, 8.012], [6.269, 1.883, 11.965], [10.311, 8.581, 6.42], [8.949, 4.845, 6.171], [3.718, 6.763, 8.878], [4.82, 8.102, 12.008], [7.561, 8.442, 12.118], [8.529, 4.49, 9.024], [4.674, 0.858, 9.626], [1.906, 10.106, 6.874], [2.13, 1.106, 6.297], [9.189, 1.019, 11.427], [5.07, 1.144, 6.512], [5.334, 5.141, 7.53], [6.553, 0.634, 16.222], [5.05, 7.209, 14.731], [5.966, 1.52, 10.393], [8.019, 5.875, 9.625], [7.746, 10.481, 5.899], [3.649, 1.097, 5.714], [9.071, 6.394, 5.666], [5.02, 4.929, 10.248], [6.218, 3.494, 12.136], [9.815, 1.931, 7.398], [0.899, 1.515, 5.298], [2.308, 7.597, 15.541], [9.45, 4.824, 7.728], [9.256, 0.728, 8.337], [8.181, 7.773, 7.826], [7.981, 8.925, 5.459], [4.242, 5.063, 12.911], [7.92, 1.589, 12.345], [8.751, 1.072, 5.182], [3.586, 9.086, 11.606], [6.428, 7.819, 9.911], [1.135, 3.089, 9.843], [6.698, 8.33, 19.375], [7.043, 9.102, 23.389], [5.337, 7.141, 18.402], [8.793, 6.518, 22.29], [5.29, 1.266, 22.288], [3.501, 4.807, 19.67], [5.291, 6.515, 22.291], [8.997, 9.1, 19.507], [7.041, 4.499, 19.768], [0.211, 9.17, 14.468], [0.018, 4.926, 16.099], [2.087, 4.823, 15.257], [1.79, 10.397, 23.758], [3.586, 3.439, 18.085], [0.046, 5.109, 21.811], [5.198, 3.565, 19.966], [0.042, 9.105, 23.39], [1.791, 6.516, 22.294], [0.038, 10.358, 21.806], [1.756, 1.02, 20.163], [1.833, 6.289, 20.089], [3.539, 10.354, 21.804], [0.042, 3.852, 23.392], [7.042, 2.379, 22.0], [1.789, 2.703, 23.815], [5.203, 6.148, 20.171], [8.454, 7.462, 18.43], [9.387, 8.555, 16.988], [8.962, 3.81, 19.729], [8.793, 7.954, 23.817], [7.085, 5.824, 18.33], [5.291, 10.395, 23.76], [7.179, 10.222, 19.705], [0.042, 7.635, 22.0], [8.811, 3.796, 16.112], [6.666, 7.739, 16.926], [8.789, 10.395, 23.764], [3.322, 10.147, 19.667], [8.793, 1.267, 22.289], [3.542, 9.102, 23.388], [10.476, 10.424, 19.671], [1.791, 7.956, 23.818], [5.365, 1.762, 16.197], [3.417, 0.923, 18.206], [7.043, 10.352, 21.804], [3.541, 7.628, 22.002], [4.005, 8.61, 18.647], [8.702, 1.023, 20.176], [5.294, 0.743, 20.049], [5.112, 2.157, 18.383], [0.041, 2.386, 21.997], [1.819, 2.338, 18.277], [8.975, 6.381, 20.128], [7.042, 7.629, 22.001], [8.788, 5.144, 23.761], [3.326, 6.191, 14.275], [1.761, 3.719, 19.875], [1.828, 2.251, 16.291], [5.292, 2.703, 23.814], [3.538, 5.102, 21.808], [0.119, 5.032, 19.628], [9.864, 6.461, 15.131], [7.039, 5.103, 21.806], [3.54, 2.38, 22.0], [5.289, 5.144, 23.764], [3.54, 3.851, 23.391], [8.793, 2.703, 23.817], [1.789, 1.268, 22.286], [6.97, 2.954, 18.325], [5.292, 7.954, 23.814], [7.042, 3.85, 23.389], [1.791, 5.146, 23.771], [1.499, 9.162, 19.14], [8.947, 2.597, 17.941], [4.111, 0.927, 14.534], [2.967, 2.431, 13.656], [7.939, 8.377, 14.568], [3.597, 6.077, 18.003], [5.46, 1.038, 13.015], [0.064, 6.321, 17.888], [6.736, 0.336, 17.815], [0.163, 3.4, 14.428], [9.517, 8.164, 15.313], [1.982, 7.432, 18.118], [5.828, 9.914, 15.385], [1.89, 3.061, 14.791], [0.423, 4.695, 12.002], [6.354, 8.204, 15.29], [1.977, 9.097, 14.626], [1.998, 6.668, 12.902], [7.998, 1.065, 15.636], [8.853, 2.456, 14.48], [2.708, 10.347, 15.524], [0.334, 3.851, 17.844]]}, "structure_after_r2SCAN": {"cell_angstrom": [10.5, 10.5, 29.0], "elements": "Si O Si Si Si O O O O Si O O Si O O O O O Si O O Si O O Si Si O Si O Si O O O O Si O O Si O Si O O O Si Si O Si Si Si O Si O O O Si O O O O O O O O Si O O O O O Si O O O Hf Hf Hf Hf Hf Hf O Hf O Hf O O O O O Hf Hf O O O O Hf O O O Hf O O O O O Hf O O O O Hf Hf Hf Hf O O O O O O O O Hf O Hf O O O Hf O O O O Hf O O O O Hf O Hf O O Hf O O In In O O O O O O O Ge In O Ge O Ge Ge O O In O O", "tags": "1111011000111011111000110010011000100100011110010011110001100100001101111212212111112121222112222111121212112122121122111121122111221122222212221111111111111111111111", "positions_angstrom": [[9.089, 8.495, 11.683], [9.616, 10.025, 11.92], [6.267, 7.609, 11.474], [2.296, 7.32, 9.474], [8.864, 7.868, 6.341], [10.368, 2.083, 11.848], [1.379, 6.264, 10.3], [5.533, 2.681, 6.678], [7.373, 4.471, 6.038], [2.384, 2.802, 8.894], [2.943, 9.504, 12.946], [9.232, 3.756, 10.252], [5.513, 4.843, 11.755], [10.433, 10.126, 8.569], [4.379, 10.138, 10.585], [8.835, 1.102, 9.846], [9.046, 8.277, 10.082], [3.378, 1.804, 9.676], [7.906, 7.437, 9.325], [9.747, 3.645, 5.389], [7.304, 3.575, 8.482], [9.928, 2.061, 5.769], [6.528, 6.096, 11.975], [10.135, 7.335, 12.153], [4.35, 5.27, 8.798], [6.373, 3.944, 7.189], [2.503, 8.501, 10.542], [0.784, 9.171, 7.557], [3.167, 4.187, 8.679], [0.882, 6.296, 11.867], [10.871, 0.908, 17.77], [6.188, 0.344, 5.659], [8.029, 0.079, 7.505], [1.421, 7.861, 8.242], [0.123, 3.48, 11.006], [2.064, 2.247, 7.43], [4.922, 0.519, 8.012], [6.317, 1.879, 11.912], [10.311, 8.581, 6.42], [8.949, 4.845, 6.171], [3.718, 6.763, 8.878], [4.771, 7.995, 11.917], [7.49, 8.494, 12.067], [8.532, 4.486, 9.023], [4.691, 0.87, 9.612], [1.906, 10.106, 6.874], [2.13, 1.106, 6.297], [9.232, 0.994, 11.4], [5.07, 1.144, 6.512], [5.334, 5.141, 7.53], [6.914, 0.435, 15.97], [5.296, 7.1, 14.56], [5.987, 1.562, 10.338], [8.034, 5.872, 9.624], [7.746, 10.481, 5.899], [3.649, 1.097, 5.714], [9.071, 6.394, 5.666], [5.092, 4.902, 10.19], [6.333, 3.488, 12.084], [9.815, 1.931, 7.398], [0.899, 1.515, 5.298], [2.487, 7.449, 15.477], [9.45, 4.824, 7.728], [9.256, 0.728, 8.337], [8.181, 7.773, 7.826], [7.981, 8.925, 5.459], [4.298, 4.97, 12.787], [7.978, 1.6, 12.301], [8.751, 1.072, 5.182], [3.624, 9.087, 11.54], [6.419, 7.799, 9.856], [1.138, 3.092, 9.84], [7.039, 8.021, 19.069], [7.38, 8.762, 23.055], [5.69, 6.86, 18.054], [9.13, 6.178, 21.956], [5.627, 0.926, 21.954], [3.871, 4.53, 19.337], [5.628, 6.175, 21.957], [9.344, 8.755, 19.29], [7.458, 4.226, 19.43], [0.516, 9.146, 14.38], [0.236, 4.748, 15.842], [2.314, 4.682, 15.014], [2.126, 10.056, 23.424], [3.97, 3.171, 17.801], [0.383, 4.769, 21.477], [5.591, 3.305, 19.678], [0.379, 8.764, 23.056], [2.128, 6.176, 21.96], [0.375, 10.018, 21.472], [2.081, 0.71, 19.823], [2.17, 5.98, 19.736], [3.876, 10.013, 21.47], [0.379, 3.512, 23.058], [7.379, 2.039, 21.666], [2.126, 2.362, 23.481], [5.527, 5.878, 19.824], [8.798, 7.16, 18.156], [9.747, 8.344, 16.788], [9.353, 3.452, 19.343], [9.13, 7.613, 23.483], [7.414, 5.538, 17.981], [5.628, 10.054, 23.426], [7.526, 9.897, 19.408], [0.379, 7.294, 21.666], [8.978, 3.744, 15.821], [7.068, 7.498, 16.623], [9.126, 10.055, 23.43], [3.676, 9.863, 19.34], [9.13, 0.926, 21.955], [3.879, 8.762, 23.054], [10.818, 10.117, 19.318], [2.128, 7.616, 23.484], [5.742, 1.581, 15.96], [3.798, 0.667, 17.913], [7.38, 10.012, 21.47], [3.878, 7.288, 21.668], [4.359, 8.326, 18.341], [9.056, 0.707, 19.815], [5.64, 0.44, 19.762], [5.497, 1.894, 18.147], [0.378, 2.046, 21.663], [2.2, 2.051, 17.932], [9.234, 5.976, 19.821], [7.379, 7.289, 21.667], [9.125, 4.804, 23.427], [3.503, 6.138, 14.156], [2.11, 3.411, 19.523], [2.498, 2.02, 15.902], [5.628, 2.362, 23.48], [3.874, 4.761, 21.474], [0.464, 4.684, 19.301], [10.286, 6.336, 14.828], [7.376, 4.763, 21.472], [3.877, 2.039, 21.666], [5.626, 4.804, 23.43], [3.877, 3.511, 23.057], [9.13, 2.363, 23.483], [2.126, 0.928, 21.952], [7.342, 2.685, 18.013], [5.629, 7.613, 23.48], [7.378, 3.51, 23.055], [2.128, 4.805, 23.437], [1.848, 8.874, 18.802], [9.288, 2.248, 17.534], [4.244, 0.944, 14.526], [3.143, 2.272, 13.288], [8.324, 8.135, 14.301], [3.95, 5.796, 17.641], [5.571, 0.994, 12.959], [0.29, 6.017, 17.62], [7.042, 0.066, 17.548], [0.409, 3.13, 14.362], [9.877, 8.001, 15.11], [2.332, 7.154, 17.792], [6.278, 9.743, 15.07], [2.16, 2.947, 14.487], [0.442, 4.706, 12.009], [6.708, 8.028, 15.019], [2.251, 9.009, 14.579], [2.096, 6.678, 12.853], [8.391, 0.973, 15.529], [8.973, 2.414, 14.216], [3.239, 10.003, 15.529], [0.714, 3.524, 17.44]]}, "run_times": ["melt and quench of 2 cells with the learned potential PET-MAD, 64 runs (166 atoms): 2,093 to 8,731 s each on 4 vCPUs (AMD EPYC, Intel Xeon).", "r²SCAN relaxation, 128 runs (166 atoms): 123 to 1,197 s each on 16 vCPUs (AMD EPYC, Intel Xeon).", "HSE06 single point, 4 runs (166 atoms): 577 to 977 s each on 16 vCPUs (AMD EPYC, Intel Xeon)."]}